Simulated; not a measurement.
{"formula": "Mg2ZnS3", "space_group": "Cc", "property": "second-order optical susceptibility", "method": {"name": "r²SCAN perturbation theory to third order, for the electrons at low frequency with the ions held", "program": "The DFT code, with our own scripts for the figures over directions", "known_error": "In our tests on 17 crystals with gaps over 1.5 eV in r²SCAN, a main entry was typically 15% from the one measured with infrared light and at worst 3 times it, in NaNO₂, and small entries were far rougher."}, "notes": ["The response has local fields but no excitons, and keeps r²SCAN's own gap, which is about 3.6 eV on its k-mesh, though a mesh can miss the band edges.", "d is half of χ⁽²⁾, in Voigt's notation with x along a, y along b and z normal to both. Symmetry, and Kleinman's at low frequency, gives the entries that aren't listed, and all change sign in the inverted crystal.", "A powder's d is Kurtz and Perry's root mean square over orientations, which ignores phase matching. The largest d is a size, without its sign.", "Miller's ratio is the powder's d over the cube of the mean linear susceptibility.", "The remaining notes are on the crystal's structure and ground state.", "The gap in r²SCAN is typically 20 to 30% too narrow, by our tests."], "structure": {"cell": {"a": 6.821, "b": 11.833, "c": 6.811, "beta": 109.32}, "sites": [["Mg", "4a", 0, 0.0836, 0], ["Mg", "4a", 0.001, 0.2529, 0.5003], ["Zn", "4a", 0.0017, 0.4187, 0.0016], ["S", "4a", 0.3662, 0.4156, 0.1202], ["S", "4a", 0.3795, 0.2439, 0.6211], ["S", "4a", 0.3816, 0.0777, 0.1346]], "relaxed_in": "r²SCAN", "starting_structure": "a calculated one from the Alexandria database"}, "values": {"powder_d_pm_per_V": 2.75, "largest_d_with_pump_and_harmonic_polarised_alike_pm_per_V": 4.07, "light_polarised_for_that_d": "along z", "d_pm_per_V": {"d33": -4.07, "d12": -2.64, "d11": 2.54, "d32": 1.95, "d31": 1.66, "d13": -0.02}, "refractive_indices_for_light_polarised": {"along b": 2.056, "at θ = 64° from z and φ = 0° from x": 2.057, "at θ = 26° from z and φ = 180° from x": 2.066}, "miller_ratio_pm_per_V": 0.081}, "ground_state": {"method": "r²SCAN", "program": "dft", "energy_above_hull_meV_per_atom": 31, "magnetic_order": "none"}, "run_times": {"this_property": ["r²SCAN DFPT Raman tensors and χ⁽²⁾ with their ground state (12 atoms, 3×3×3 k-mesh, 5×5×5 k-mesh for the density and further k-points of its own for the field's response): 2.6 min on 16 vCPUs (AMD EPYC)."]}}